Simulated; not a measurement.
{"formula": "InAlP2", "space_group": "P-4m2", "property": "point defect", "of": {"defect": "Al vacancy"}, "method": {"name": "HSE06 supercell at one k-point, with the atoms relaxed from where r²SCAN left them after a search in PBEsol, and corrected for its size, with r²SCAN's changes of energy in a larger supercell of 96 atoms", "program": "VASP 6.6.1, with our DFT code for the band gap and the permittivities, and pydefect 0.10.1 for the correction", "known_error": "This sort of defect wasn't checked systematically, but donors' levels deeper than 0.1 eV were 0.3 eV from measured ones on average, and anion vacancies' 0.5 eV; those tests had no larger supercell and no relaxation in the hybrid."}, "notes": ["At a charge of −1 or above, the vacancy's holes can bond the anions around it in many ways. So further starting structures brought those anions together, or moved one towards the empty site. The most promising new structures, if any, were also relaxed in r²SCAN, and count where it finds them clearly lower. A still lower one isn't ruled out.", "The remaining notes are on the crystal's structure and ground state.", "The gap in r²SCAN is typically 20 to 30% too narrow, by our tests."], "caution": "Some of these results are doubtful; see the notes after them.", "values": {"host_band_gap_eV": 2.27, "stable_charges": [3, 1, -3], "further_charges_may_be_stable": true, "transition_levels": [{"charges": "+3/+1", "above_valence_band_eV": 0.33, "below_conduction_band_eV": 1.94}, {"charges": "+1/-3", "above_valence_band_eV": 1.31, "below_conduction_band_eV": 0.96}]}, "structure": {"cell": {"a": 4.017, "c": 5.693}, "sites": [["In", "1a", 0, 0, 0], ["Al", "1c", 0.5, 0.5, 0.5], ["P", "2g", 0, 0.5, 0.2725]], "relaxed_in": "r²SCAN", "starting_structure": "a calculated one, made by putting other elements into a structure from the Materials Project or the Crystallography Open Database and relaxing it with the learned potential PET-OMat"}, "ground_state": {"method": "r²SCAN", "program": "our DFT code", "energy_above_hull_meV_per_atom": 14, "magnetic_order": "none"}, "notes_on_the_results": {"notes": ["Charges from +3 to −3 were calculated, in a supercell of 48 atoms whose images lie 10.6 Å apart. There, at one mean-value k-point, away from Γ, VASP relaxed 39 defect structures with PBEsol, and then, with r²SCAN, the best at each charge that the defect held. A relaxation stops, often at its first step in the second functional, once it is predicted to gain under 4 meV more in the first or 8 meV in the second, and that gain is counted. One that runs out of steps may have up to 50 meV left. The size correction (after Kumagai and Oba) uses a static permittivity of 10.9.", "VASP then relaxed the perfect cell and seven of the defect's structures in HSE06, on the same lattice. The perfect cell's atoms hardly moved. The valence-band top is the perfect cell's highest level, moved by r²SCAN's step from its k-point to the true top, and the gap of 2.3 eV is HSE06's by our DFT code.", "With r²SCAN, VASP also relaxed the states that are stable or nearly so in a larger supercell, of 96 atoms whose images lie 13.9 Å apart, and corrected them likewise. That changed their energies by −0.01 eV at +3, −0.02 eV at +2, +0.01 eV at +1, +0.11 eV at 0, −0.03 eV at −1, −0.07 eV at −2 and −0.13 eV at −3. HSE06 wasn't run in that cell, and its energies at those charges are given the same changes.", "As the Fermi level rises through the gap, the defect's charge goes from +3 to +1, then −3. (+3/+1) lies 0.33 eV above the valence-band top and 1.94 eV below the conduction-band bottom. It takes more than one electron at once (negative U), and there the charge +2 lies 0.20 eV higher. (+1/−3) lies 1.31 eV above the valence-band top and 0.96 eV below the conduction-band bottom. It takes more than one electron at once (negative U), and there the charge 0 lies 0.31 eV higher, −1 lies 0.37 eV higher and −2 lies 0.04 eV higher.", "Counting from the valence-band top, the study from r²SCAN's energies, in the same gap, has (+3/+1) at 0.26 eV; (+1/−2) at 1.24 eV; (−2/−3) at 1.32 eV.", "At a charge of −3, its 4 nearest P (at first 2.39 Å away) move about 0.1 Å inwards. At a charge of +1, one P atom nearby moves 2.5 Å, into the empty site, and then has 3 P at 2.24 to 2.28 Å. At a charge of +3, one P atom nearby moves 2.4 Å, into the empty site, and then has 3 P at 2.23 to 2.27 Å.", "The defect's own relaxation in HSE06 gained 0.02 eV at +3, 0.02 eV at +2, 0.01 eV at +1, 0.01 eV at 0, 0.02 eV at −1, 0.02 eV at −2 and 0.01 eV at −3.", "The following capture's numbers are only for information, and aren't settled, since one of its two states isn't counted as stable. At a charge of −3 the defect can capture a hole from the valence-band top, which frees 1.26 eV. The atoms then move, by 3.1 amu^½ Å in mass-weighted distance, and give 0.24 eV to phonons, so the emission peaks at 1.02 eV. Of that relaxation, 0.05 eV is the correction for the cell's size, mostly for the ions' polarisation beyond it. The motion and its forces are only those within the cell. By the forces that set off that motion, the phonons' mean energy is 21 meV, and so the Huang–Rhys factor is 11. That makes the band 0.17 eV wide at half its height in the cold, and 0.27 eV at 300 K. The two states' parabolas cross 1.1 eV up, which is the classical barrier to capture without light. Any error in HSE06's gap passes into these energies. This capture is at the level (−2/−3), 1.26 eV above the valence-band top and 1.01 eV below the conduction-band bottom. That isn't among the levels above, since the state at a charge of −2 misses being stable by 0.04 eV where it comes nearest. In that state, with one unpaired electron and 65% of the atoms' spin on one P, its 4 nearest P (at first 2.39 Å away) move by up to 0.2 Å outwards and 0.1 Å inwards.", "At a charge of +1 and +3 it has in effect become P on Al's site beside a vacancy of P. No barrier to that change was calculated, so a plain vacancy may persist, with other levels. Only the nearest neighbours are listed, so longer bonds may be left out.", "The remaining notes are on the crystal's structure and ground state.", "Another structure of this formula, one from Alexandria in space group I-42d, lies 14 meV per atom below the crystal."]}, "run_times": {"this_property": ["Our DFT code, r²SCAN single point (4 atoms, 96 k-points): 8 s on 4 vCPUs (Intel Xeon Platinum 8259CL).", "Our DFT code, HSE06 single point with band energies (4 atoms, 108 k-points, bands at 2 k-points): 9 s on 16 vCPUs (AMD EPYC).", "Our DFT code, r²SCAN single point with band energies (4 atoms, 245 k-points, bands at 4 k-points): 7 s on 4 vCPUs (AMD EPYC 7R43).", "Our DFT code, r²SCAN DFPT Γ-point phonons, permittivity and Born charges with their ground state (4 atoms, 150 k-points, 700-point k-mesh for the density and further k-points of its own for the field's response): 51 s on 4 vCPUs (Intel Xeon).", "pydefect, finite-size charge corrections, 60 runs: 1 to 4 s each on 4 vCPUs, summing to 2.2 min.", "Its runs, timed or not, include those on the perfect crystal, and the semilocal search for the defect's structures."]}}